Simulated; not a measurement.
{"conductor": "NiSi (MnP type)", "space_group": "Pnma", "boundary": "(111) twin boundary", "disorientation_deg": 83, "series": ["The resistance of grain boundaries in NiSi (MnP type): twins by 180° about the boundary's normal", "The resistance of the (111) twin boundary in MnP type conductors"], "method": "Landauer transmission at zero bias between two semi-infinite perfect crystals, from plane-wave PAW DFT in our DFT code, in r²SCAN, PBEsol and LAK (the meta-GGA of Lebeda, Aschebrock and Kümmel), all on one structure. The junction's potential comes from a slab of 160 atoms, with about 15 Å or more of each crystal, k-points that span 38 Å or more, a Gaussian smearing of 0.1 eV and no search for lower electronic states. The program then solved that slab again with Fermi–Dirac occupations at 300 K, on k-points that it chose for an error of 1% in the resistance (130 inequivalent ones in r²SCAN, where the table of runs counts the first run's). Each crystal's potential comes from a bulk run of its own. The plane waves fade out smoothly around 480 eV in r²SCAN, 360 eV in PBEsol and 570 eV in LAK. The conductance per area, G, is averaged over the electrons' energies at 300 K, with the atoms at rest, and is summed over 802 inequivalent k-points in r²SCAN, which the program refined. With G₁ and G₂ the perfect crystals' ballistic conductances, the specific resistance is 1/G − (1/G₁ + 1/G₂)/2, a formula that takes the arriving electrons' directions to be randomised. 1 fΩ m² is 10⁻¹⁵ Ω m².", "structure_found_by": "The clean boundary is flat, ordered and at 0 K. 1,863 trials on interatomic potentials, ranked by the learned potential PET-MAD, proposed its forms, at the crystal's own composition. r²SCAN relaxed the best in a periodic bicrystal, whose boundaries are about 13 Å apart, and this is the lowest that ended soundly, or the simplest that ties with it. It was then set between two perfect crystals at r²SCAN's lattice, which were held at the offset of that bicrystal's grains, and r²SCAN relaxed the 20 Å between them again, in a slab with about 7 Å or more of each.", "tests": "On 15 ordered grain boundaries in 11 conductors, 25 Å of each crystal in the slab changed the resistance by at most 0.5%. Relaxing a region about 10 Å thicker around each of those boundaries changed its resistance by at most 2%. As a second code, SIESTA with TBtrans repeated 200 of our smaller ordered boundaries in PBEsol, on the same structures and by the same formula. Of those, 95 had a guest, and 183 were drawn at random. It gave no result on 2 more. Our DFT code's whole resistance differed from SIESTA's by a median 1.3%, and by at most 20%.", "lab_check": "We found no usable measurement of the resistance of a boundary or fault in such a compound. On elemental metals' clean boundaries this method missed its lab check, as in earlier studies, since real polycrystals resisted up to several times as much.", "results": {"r²SCAN": {"specific_resistance_fOhm_m2": 1.55, "conductance_per_fOhm_m2": 0.3141, "perfect_crystal's_ballistic_conductance_per_fOhm_m2": 0.612, "percent_of_channels_reflected": 48.6, "program's_estimate_of_the_k_sum's_error_in_the_conductance_percent": 0.7}, "PBEsol": {"specific_resistance_fOhm_m2": 1.47, "conductance_per_fOhm_m2": 0.325, "perfect_crystal's_ballistic_conductance_per_fOhm_m2": 0.621, "percent_of_channels_reflected": 47.7, "program's_estimate_of_the_k_sum's_error_in_the_conductance_percent": 0.7}, "LAK": {"specific_resistance_fOhm_m2": 1.62, "conductance_per_fOhm_m2": 0.3057, "perfect_crystal's_ballistic_conductance_per_fOhm_m2": 0.607, "percent_of_channels_reflected": 49.6, "program's_estimate_of_the_k_sum's_error_in_the_conductance_percent": 0.7}}, "range_across_methods_as_percent_of_their_mean": 10.1, "resistivity_that_one_such_boundary_across_a_line_every_10_nm_would_add_uOhm_cm": {"r²SCAN": 15.5, "PBEsol": 14.7, "LAK": 16.2}, "copper_calculated_likewise": {"boundary": "Σ5 (210)[001] symmetric tilt boundary", "specific_resistance_fOhm_m2": {"r²SCAN": 0.142, "PBEsol": 0.14, "LAK": 0.146}, "this_boundary's_over_that": {"r²SCAN": 11, "PBEsol": 10, "LAK": 11}}, "the_boundary": {"about": "In r²SCAN, for the clean boundary in the periodic bicrystal. A bond joins unlike atoms within 2.94 Å. An atom is disturbed if its neighbours lie, as a root mean square, over a tenth of the shortest bond from their places in either grain.", "lattice_constants_A": [5.111, 3.345, 5.569], "energy_J_m2": 0.748, "excess_volume_A3_per_A2": 0.21, "repeat's_area_A2": 38.1, "the_boundary's_plane_is": "a mirror", "disturbed_atoms_per_nm2": 36.8, "net_bonds_missing_per_nm2": 10.5, "shortest_distances_A": {"bicrystal": {"Ni–Ni": 2.59, "Ni–Si": 2.23, "Si–Si": 2.27}, "bulk": {"Ni–Ni": 2.64, "Ni–Si": 2.26, "Si–Si": 2.65}}}, "its_electrons": {"method": "r²SCAN", "percent_reflected_at_0.15_eV_below_the_Fermi_level_at_it_and_0.15_eV_above": [49, 49, 48]}, "structure": {"repeat_in_the_plane_A": [[6.1081, 0.0, 0.0], [-1.8314, 6.2326, 0.0]], "lower_crystal": {"fills_the_heights_below_A": 2.605, "vectors_A": [[6.1081, 0.0, 0.0], [-1.8314, 6.2326, 0.0], [-1.8314, 1.2567, 2.5006]], "atoms_A": [["Ni", -0.732, -0.013, 2.471], ["Ni", 0.425, 3.712, 3.683], ["Ni", 2.563, 3.732, 5.239], ["Ni", 1.406, 0.007, 4.027], ["Si", 0.0, 3.215, 1.385], ["Si", -0.307, 1.534, 4.242], ["Si", 1.832, 0.504, 6.325], ["Si", 2.138, 2.185, 3.469]]}, "atoms_between_A": [["Ni", 4.396, 2.47, 2.735], ["Si", 2.141, 2.175, 3.471], ["Ni", 0.428, 3.703, 3.686], ["Si", 1.834, 5.47, 3.825], ["Si", 4.279, 4.466, 3.878], ["Ni", 1.412, -0.001, 4.029], ["Si", -0.306, 1.526, 4.241], ["Ni", 3.548, 1.232, 4.976], ["Ni", 2.572, 3.721, 5.241], ["Si", 0.314, 3.421, 5.969], ["Ni", -1.397, 4.951, 6.172], ["Si", 1.836, 0.486, 6.328], ["Si", 2.457, 5.715, 6.396], ["Ni", 5.686, 1.249, 6.527], ["Si", 3.976, 2.776, 6.75], ["Ni", 1.719, 2.478, 7.473], ["Ni", 0.734, 4.971, 7.725], ["Si", 4.585, 4.684, 8.462], ["Ni", 2.865, 6.209, 8.708], ["Si", -0.002, 1.721, 8.821], ["Si", 2.463, 0.737, 8.91], ["Ni", 3.857, 2.522, 9.037], ["Si", 2.145, 4.041, 9.213], ["Ni", -0.133, 3.694, 9.953], ["Ni", -1.108, 6.207, 10.229], ["Si", 2.78, 5.872, 11.058], ["Ni", 2.876, 1.18, 11.163], ["Si", 0.654, 1.96, 11.379], ["Si", 4.315, 2.976, 11.411], ["Ni", 2.099, 3.67, 11.415], ["Si", 0.367, 5.211, 11.579], ["Ni", 5.075, 1.207, 12.711], ["Ni", 4.179, 4.908, 12.711], ["Si", 0.367, 5.211, 13.844], ["Si", 4.315, 2.976, 14.011], ["Ni", 2.099, 3.67, 14.008], ["Si", 0.654, 1.96, 14.043], ["Ni", 2.876, 1.18, 14.259], ["Si", 2.78, 5.872, 14.365], ["Ni", -1.108, 6.207, 15.194], ["Ni", -0.133, 3.694, 15.47], ["Si", 2.145, 4.041, 16.21], ["Ni", 3.857, 2.522, 16.385], ["Si", 2.463, 0.737, 16.513], ["Si", -0.002, 1.721, 16.601], ["Ni", 2.865, 6.209, 16.715], ["Si", 4.585, 4.684, 16.96], ["Ni", 0.734, 4.971, 17.698], ["Ni", 1.719, 2.478, 17.95], ["Si", 3.976, 2.776, 18.673], ["Ni", 5.686, 1.249, 18.896], ["Si", 2.457, 5.715, 19.027], ["Si", 1.836, 0.486, 19.095], ["Ni", -1.397, 4.951, 19.251], ["Si", 0.314, 3.421, 19.454], ["Ni", 2.572, 3.721, 20.182], ["Ni", 3.548, 1.232, 20.446], ["Si", -0.306, 1.526, 21.182], ["Ni", 1.412, -0.001, 21.394], ["Si", 4.279, 4.466, 21.545], ["Si", 1.834, 5.47, 21.598], ["Ni", 0.428, 3.703, 21.737], ["Si", 2.141, 2.175, 21.952], ["Ni", 4.396, 2.47, 22.688]], "upper_crystal": {"fills_the_heights_above_A": 22.818, "vectors_A": [[-6.1081, 0.0, 0.0], [1.8314, -6.2326, 0.0], [1.8314, -1.2567, 2.5006]], "atoms_A": [["Ni", 5.009, 6.246, 15.183], ["Ni", 3.852, 2.52, 16.395], ["Ni", 1.713, 2.5, 17.95], ["Ni", 2.87, 6.226, 16.739], ["Si", 4.277, 3.018, 14.096], ["Si", 4.584, 4.698, 16.953], ["Si", 2.445, 5.728, 19.037], ["Si", 2.138, 4.048, 16.18]]}}, "run_times": ["r²SCAN relaxation between two leads, in our DFT code (110 atoms): 18 s on one H200.", "r²SCAN transmission in our DFT code (160 atoms): 282 s on one H200.", "PBEsol transmission in our DFT code (160 atoms): 187 s on one H200.", "LAK transmission in our DFT code (160 atoms): 399 s on one H200."]}